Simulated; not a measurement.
{"formula": "Sr2CaAl2As4", "space_group": "C2/m", "property": "electric field gradients and quadrupole couplings", "method": {"name": "r²SCAN+rVV10", "program": "dft", "known_error": "In our tests on 74 crystals, 83 quadrupole couplings of various elements lay typically 10% from the measured ones, and within 25% four times in five, though small ones can be far off."}, "notes": ["The gradients are for atoms at rest. Vzz is the tensor's principal value of largest size. A coupling is the size of eQVzz/h, for the isotope's tabulated quadrupole moment Q (Stone, IAEA, INDC(NDS)-0833, 2021). A site's number counts its element's sites in the structure's order."], "caution": "The crystal's structure or ground state is in some doubt; see the notes after the results.", "values": {"sites": {"Sr": {"Vzz_1e21_V_per_m2": 0.8, "asymmetry": 0.55, "isotope": "87Sr", "quadrupole_coupling_size_MHz": 5.9, "highest_NQR_line_MHz": 0.959}, "Ca": {"Vzz_1e21_V_per_m2": 3.62, "asymmetry": 0.06, "isotope": "43Ca", "quadrupole_coupling_size_MHz": 3.57, "highest_NQR_line_MHz": 0.764}, "Al": {"Vzz_1e21_V_per_m2": -1.82, "asymmetry": 0.27, "isotope": "27Al", "quadrupole_coupling_size_MHz": 6.44, "highest_NQR_line_MHz": 1.91}, "As1": {"Vzz_1e21_V_per_m2": -6.24, "asymmetry": 0.37, "Vzz_axis": "at 68° to its shortest bond (to Al)", "isotope": "75As", "quadrupole_coupling_size_MHz": 46.9, "highest_NQR_line_MHz": 24.0}, "As2": {"Vzz_1e21_V_per_m2": 12.1, "asymmetry": 0.09, "Vzz_axis": "towards a neighbouring Al", "isotope": "75As", "quadrupole_coupling_size_MHz": 90.7, "highest_NQR_line_MHz": 45.4}}}, "structure": {"cell": {"a": 15.612, "b": 4.059, "c": 7.527, "beta": 109.82}, "sites": [["Sr", "4i", 0.1222, 0, 0.5422], ["Ca", "2a", 0, 0, 0], ["Al", "4i", 0.3291, 0, 0.0195], ["As", "4i", 0.2133, 0, 0.1954], ["As", "4i", 0.4751, 0, 0.2601]], "relaxed_in": "r²SCAN+rVV10", "starting_structure": "a calculated one from the Alexandria database"}, "ground_state": {"method": "r²SCAN+rVV10", "program": "dft", "energy_above_hull_meV_per_atom": 42, "magnetic_order": "none"}, "notes_on_the_results": {"notes": ["By Löwdin's projections, As1's p orbital along the axis of Vzz holds 1.39 electrons, and the two across it 1.29 each on average; As2's p orbital along the axis of Vzz holds 1.20 electrons, and the two across it 1.42 each on average. These counts move charge from anions to cations, so they compare only between sites with like neighbours, and to about 0.03 electron. In our tests such counts followed large changes of a gradient, but not always those of about 10%.", "The remaining notes are on the crystal's structure and ground state.", "At its size, the gap in r²SCAN+rVV10 is typically 20 to 40% too narrow, by our tests, and can be under half the real one."]}, "run_times": {"this_property": ["r²SCAN+rVV10 single point with electric field gradients (9 atoms, 200 k-points): 9 s on 16 vCPUs (AMD EPYC).", "r²SCAN+rVV10 single point (9 atoms, 200 k-points): 11 s on 16 vCPUs (AMD EPYC).", "Together these used 5.3 vCPU-minutes."]}}